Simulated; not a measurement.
{"formula": "Y3CoIn3Ge2", "space_group": "P-62m", "property": "magnetic ground state among collinear orders", "method": {"name": "r²SCAN", "program": "dft", "known_error": "On metals of V to Ni other than oxides and halides in our tests, it told rightly whether a magnet has a net moment or is an antiferromagnet in 82 of 96, made strong magnets' net moments 14% too large on average, and gave moments to 13 of 22 that have no magnetic order. Its competing phases and elements may have used any of our builds. Put on one zero, their energies agreed within 0.13 meV per atom in nine of ten, but about one magnetic run in fifty ended in another state."}, "notes": ["The moments are spins alone, and a site's is that within a sphere whose radius is about 0.4 of its atom's shortest bond.", "r²SCAN puts the magnetic metals Cr, Fe and Co too low in energy beside many of their compounds, so one that has been made can seem unstable, most of all where that element is among its competing phases.", "Plain r²SCAN's moments in the antiferromagnetic metals that we tested were about right where the measured ones are large, but 1 to 2 μB too high where those are about 2 μB or less. Plain r²SCAN also gives moments, small or large, to many metals that have no magnetic order."], "caution": "Some of these results are doubtful; see the notes after them.", "values": {"magnetic_order": "antiferromagnetic", "kind_of_order_is_decided_in_this_method": true, "net_moment_μB_per_formula_unit": 0.0, "site_moments_μB": {"Y": [0.03, -0.03], "Co": [1.12, -1.12]}, "list_of_orders": [{"order": "the ground state's order (spins opposed in all of the Co–Co pairs at 4.23 Å and none at 7.26 Å)", "energy_meV_per_magnetic_atom": -42}, {"order": "spins opposed in all of the Co–Co pairs at 4.23 Å and 1/3 at 7.26 Å", "energy_meV_per_magnetic_atom": -37}, {"order": "spins opposed in all of the Co–Co pairs at 4.23 Å and 2/3 at 7.26 Å", "energy_meV_per_magnetic_atom": -33}, {"order": "no moments", "energy_meV_per_magnetic_atom": -0.6}, {"order": "parallel spins (0.6 μB on Co)", "energy_meV_per_magnetic_atom": 0}]}, "structure": {"cell": {"a": 7.269, "c": 4.234}, "sites": [["Y", "3f", 0.4002, 0, 0], ["Co", "1a", 0, 0, 0], ["In", "3g", 0.7602, 0, 0.5], ["Ge", "2d", "1/3", "2/3", 0.5]], "relaxed_in": "r²SCAN", "starting_structure": "a calculated one from the Alexandria database"}, "ground_state": {"method": "r²SCAN", "program": "dft", "energy_above_hull_meV_per_atom": 28}, "notes_on_the_results": {"notes": ["By their coarse meshes of k-points, the list's energies can be several meV off.", "Spins are opposed in all of the Co–Co pairs at 4.23 Å. The spins form alternating (001) layers, 4.2 Å apart.", "This is the lowest state found from seven collinear starts. The list's distances and energies, per Co, are from rougher runs with fewer k-points, on the structure relaxed from parallel spins. With the two compared states relaxed and with the full k-points, this state lies 48 meV per Co below parallel spins."]}}